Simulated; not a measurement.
{"formula": "K2SbB3O8", "space_group": "P2_1/c", "property": "band gap under pressure", "method": {"name": "r²SCAN, from cells of slightly less and more volume with the shape and atoms relaxed, at 0 K", "program": "dft", "known_error": "In our tests of r²SCAN on nine mostly stiff crystals without moments, the gap's dE/d ln V was on average 1.0 eV from the measured one and its dE/dP 7 meV per GPa, though a soft crystal's error per GPa can be many times that."}, "notes": ["The slopes leave out spin–orbit coupling, which can change them.", "The remaining notes are on the crystal's structure and ground state.", "The gap in r²SCAN is typically 20 to 30% too narrow, by our tests."], "values": {"gap_slope_with_pressure_meV_per_GPa": 69.4, "gap_slope_with_log_volume_eV": -3.71, "least_direct_gap_slope_with_log_volume_eV": -3.06, "hydrostatic_bulk_modulus_GPa": 53.5}, "structure": {"cell": {"a": 5.909, "b": 11.09, "c": 10.973, "beta": 103.23}, "sites": [["K", "4e", 0.2015, 0.1006, 0.4073], ["K", "4e", 0.2512, 0.1039, 0.0165], ["Sb", "4e", 0.3684, 0.6758, 0.7161], ["B", "4e", 0.1005, 0.1585, 0.7068], ["B", "4e", 0.2404, 0.7356, 0.4424], ["B", "4e", 0.3257, 0.5354, 0.1966], ["O", "4e", 0.0114, 0.7418, 0.8948], ["O", "4e", 0.05, 0.6278, 0.7088], ["O", "4e", 0.1571, 0.0466, 0.646], ["O", "4e", 0.2687, 0.6542, 0.1732], ["O", "4e", 0.303, 0.6459, 0.532], ["O", "4e", 0.3111, 0.2157, 0.7818], ["O", "4e", 0.4176, 0.7085, 0.9002], ["O", "4e", 0.4567, 0.5, 0.7394]], "relaxed_in": "r²SCAN", "starting_structure": "a measured one from the Crystallography Open Database"}, "ground_state": {"method": "r²SCAN", "program": "dft", "energy_above_hull_meV_per_atom": 0, "band_gap_eV": 4.6, "band_gap_with_spin_orbit_eV": 4.61, "magnetic_order": "none"}, "notes_on_the_results": {"notes": ["With 2% less and more volume (steps of 0.02 in ln V), and the shape and atoms relaxed, the pressure changes by +1.13 and −1.01 GPa, which is a bulk modulus of 53.5 GPa. Each 1% of volume changes a by 0.20%, b by 0.35% and c by 0.50%, and the angles too.", "The r²SCAN gap changes by +76 meV when squeezed and by −73 meV when stretched, so dE/d ln V is −3.71 eV and dE/dP is 69.4 meV per GPa.", "The least direct gap changes by +62 meV when squeezed and by −60 meV when stretched, so its dE/d ln V is −3.06 eV and its dE/dP is 57.2 meV per GPa."]}, "run_times": {"this_property": ["r²SCAN relaxation in a fixed cell, 9 runs (56 atoms, 60 k-points): from 38 s to 3.8 min (both of those: 6 steps) on 16 vCPUs, summing to 16 min.", "r²SCAN single point with band energies, 3 runs (56 atoms, 16 k-points, bands at 58 k-points): 34 to 58 s each on 16 vCPUs (Intel Xeon), summing to 2.4 min.", "Together these used 5.0 vCPU-hours."]}}